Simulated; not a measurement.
{"formula": "Mg14FeAlO16", "space_group": "Pmmm", "property": "orbital make-up of the electronic states", "method": {"name": "r²SCAN+U (U = 2.5 eV on Fe), with Löwdin's projections of the states", "program": "our DFT code", "known_error": "In our tests on eleven compounds of Cr to Ni, VASP's U, which acts on other orbitals than our DFT code's, gave the d states 1 to 9 points more of the valence edge, in one made the lowest empty state another band's, and moved the d states' centre up by up to 0.4 eV and the anion's p down by up to 0.6 in the five where those were compared, while another choice of orbitals often changes a share by 10 to 60% of itself."}, "notes": ["Our DFT code projects the states on free atoms' orbitals, made orthogonal by Löwdin's method, and our own script averages over energy, so counts and shares are approximate.", "A shell's centre is the mean energy of the middle 80% of its filled states, over all its element's atoms, and its marks are the means around their 10% and 90% points. Its count includes its share of the bonds, so a formally empty shell has one too.", "What a shell has below the lowest energy that is counted, as in the 2s bands of N, O and F, is left out, so its count can be short.", "Energies are from the valence-band top, and states are counted down to −12 eV. A shell may have gaps between its marks, so its centre is a mean and needn't be a level. Weight in a distant band can pull a mark far out, and the centre too.", "The U lowers the filled states of the shell that it acts on and raises the empty ones, so these figures depend on its size.", "The shares of the highest filled and the lowest empty state are means over any states that are degenerate with them. Those within 0.3 eV can differ, since a flatter band nearby can outweigh that state.", "The remaining notes are on the crystal's structure and ground state.", "In our tests on oxides, the gap in r²SCAN with a U missed measured ones by 0.5 eV on average, and was about as often too wide as too narrow.", "r²SCAN+U can choose the wrong magnetic order, or give one to a crystal that really has none."], "caution": "Some of these results are doubtful; see the notes after them.", "structure": {"cell": {"a": 4.194, "b": 8.402, "c": 8.45}, "sites": [["Mg", "1a", 0, 0, 0], ["Mg", "1c", 0, 0, 0.5], ["Mg", "2o", 0.5, 0.2514, 0], ["Mg", "2p", 0.5, 0.2504, 0.5], ["Mg", "2s", 0.5, 0, 0.2485], ["Mg", "2t", 0.5, 0.5, 0.2441], ["Mg", "4u", 0, 0.2525, 0.2453], ["Fe", "1e", 0, 0.5, 0], ["Al", "1g", 0, 0.5, 0.5], ["O", "1b", 0.5, 0, 0], ["O", "1d", 0.5, 0, 0.5], ["O", "1f", 0.5, 0.5, 0], ["O", "1h", 0.5, 0.5, 0.5], ["O", "2m", 0, 0.2378, 0], ["O", "2n", 0, 0.2631, 0.5], ["O", "2q", 0, 0, 0.2557], ["O", "2r", 0, 0.5, 0.2841], ["O", "4v", 0.5, 0.251, 0.2507]], "relaxed_in": "r²SCAN+U (U = 2.5 eV on Fe)", "starting_structure": "a calculated one from the Materials Project"}, "values": {"filled_shells": {"Fe 3d": {"electrons_per_atom": 6.9, "centre_eV": -1.68, "lower_mark_eV": -5.2, "upper_mark_eV": -0.1}, "Al 3p": {"electrons_per_atom": 0.7, "centre_eV": -8.17, "lower_mark_eV": -9.2, "upper_mark_eV": -6.4}, "O 2p": {"electrons_per_atom": 5.5, "centre_eV": -6.35, "lower_mark_eV": -8.4, "upper_mark_eV": -5.0}}, "shares_within_0.3_eV_of_the_valence_band_top_percent": {"Fe 3d": 90, "O 2p": 6, "the rest": 3}, "shares_within_0.3_eV_of_the_conduction_band_bottom_percent": {"O 2p": 3, "Fe 3d": 1, "the rest": 95}, "shares_of_the_highest_filled_state_percent": {"Fe 3d": 90, "O 2p": 8, "the rest": 2}, "shares_of_the_lowest_empty_state_percent": {"Fe 3d": 1, "O 2p": 1, "the rest": 98}}, "ground_state": {"method": "r²SCAN+U", "program": "our DFT code", "energy_above_hull_meV_per_atom": 86, "magnetic_order": "antiferromagnetic"}, "notes_on_the_results": {"notes": ["The rest of the states lies in shells that aren't named, such as most elements' outer s, or in no orbital, as between the atoms. At the conduction-band bottom it is so large that the named shells are a poor description. Most metals' empty p shells aren't projected on, so their neighbours' counts and shares take in part of that weight.", "The remaining notes are on the crystal's structure and ground state.", "The lowest calculated mixture of competing phases rests on the fitted energy of Fe, with which that metal's compounds are usually off by 0.1 eV for each of its atoms, and seldom by over 0.3. Alloys and other metal-rich compounds of Fe are left out in r²SCAN+U, and one of them might lower the mixture.", "The electrons with a U may settle in several states, and this is the lowest that a search found in this cell."]}, "run_times": {"this_property": ["Our DFT code, r²SCAN+U single point with density of states (64 atoms, 4×4×4 k-mesh, 448-point k-mesh for the density of states, spin-polarised): 5.6 min on 16 vCPUs (AMD EPYC)."]}}